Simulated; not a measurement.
{"formula": "Pr2Ni5B4", "space_group": "C2/m", "property": "surface energy and work function", "of": {"face": "(0 0 1)", "termination": "half a plane of Ni, with Pr at 0.82 Å beneath it as cut"}, "method": {"name": "r²SCAN on a slab", "program": "our DFT code", "known_error": "In our r²SCAN tests, work functions were 0.2 eV too low on average and up to 0.7 (37 faces of 16 crystals), and five elements' mean surface energies within 21% of measurement; compounds' are untested."}, "notes": ["The slab has no spin, so any moment that Ni would take up at the face is left out.", "The surface stress is rough: in our test on one face of a metal, it went from 0.8 to 1.9 N/m with the mesh and the thickness.", "The cut leaves half of one plane on each side, and a face that ends in a whole plane can have very different values.", "The cut breaks 28.1 Pr–Ni (3.13 to 3.36 Å), 12.1 Pr–Pr (3.44 to 3.63 Å), 8.0 Ni–Ni (2.54 Å), 8.0 Pr–B (2.92 Å) and 4.0 Ni–B (2.05 Å) bonds per nm², for the two new faces together.", "The slab is bare and stoichiometric. A learned potential (PET-OMat) chose its cut and starting positions, from which r²SCAN relaxed it. A reconstruction may have been missed, and no other thickness was tried.", "The remaining notes are on the crystal's structure and ground state.", "Pr is calculated as trivalent, with its 4f electrons held in the core, so their moment and levels are left out. Its PAW file is pslibrary's, regenerated with an added f projector that was set by agreement with VASP."], "structure": {"cell": {"a": 9.751, "b": 5.1, "c": 6.774, "beta": 125.49}, "sites": [["Pr", "4i", 0.2743, 0, 0.8518], ["Ni", "2a", 0, 0, 0], ["Ni", "8j", 0.0763, 0.253, 0.3734], ["B", "4i", 0.2207, 0, 0.3403], ["B", "4i", 0.4017, 0, 0.3619]], "relaxed_in": "r²SCAN", "starting_structure": "a calculated one from the Materials Project", "slab": {"atoms": 44, "thickness_A": 11.0, "surface_cell": {"a": 5.5, "b": 9.07, "gamma": 94.9}}}, "values": {"surface_energy_J_per_m2": 1.43, "work_function_eV": 2.63, "tensile_surface_stress_averaged_over_directions_N_per_m": 2.0, "outer_atoms_move_out_from_slab_middle_A": {"Ni": -0.2}}, "ground_state": {"method": "r²SCAN", "program": "our DFT code", "energy_above_hull_meV_per_atom": 0, "magnetic_order_without_4f_moments": "none"}, "notes_on_the_results": {"notes": ["Another cut of this face gives 1.45 J/m², as the mean of its two sides."]}, "run_times": {"this_property": ["The learned potential PET-OMat, first guess at the structure, which DFT may not use (11 atoms): 10 s on 4 vCPUs (AMD EPYC).", "The learned potential PET-OMat, screening and relaxations of candidate slabs, 3 runs (at most 112 atoms): from 64 s (1 face) to 6.0 min (13 faces) on 16 vCPUs (AMD EPYC), summing to 8.1 min.", "Our DFT code, r²SCAN relaxation in a fixed cell, 4 runs (cell with vacuum): from 34 s (22 atoms, 64 k-points, 4 steps) to 69 s (44 atoms, 28 k-points, 5 steps) on 16 vCPUs (AMD EPYC), summing to 3.5 min.", "Our DFT code, r²SCAN single point, 8 runs: from 31 s (11 atoms, 1,440 k-points) to 77 s (22 atoms, 720 k-points) on 16 vCPUs (AMD EPYC), summing to 6.5 min.", "Together these used 4.9 vCPU-hours.", "These runs were for 4 cuts of its faces together."]}}